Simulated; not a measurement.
{"material": "HfNi₂Ga on O-terminated diamond(110)", "family": "contacts to diamond", "design": {"semiconductor": "diamond", "face": "(110)", "contact": "HfNi2Ga", "termination": "O"}, "name": "HfNi₂Ga on O-terminated diamond(110)", "semiconductor": "diamond", "semiconductor_face": "(110)", "contact": "HfNi2Ga", "contact_structure": "relaxed from COD 1523077", "contact_space_group": "Fm-3m", "spin": "none, so any magnetic order is left out", "terminating_element": "O", "segregated_element": null, "method": "Periodic cells of alternating semiconductor and contact, each with two interfaces and its own orientation of the contact, which takes the strain. The learned potential PET-MAD chose each cell's endings and arrangement. Our DFT code then relaxed all but the semiconductor's middle in r²SCAN (PAW, 480 eV). A barrier joins r²SCAN's Fermi level to the bulk's HSE06 band edges through the electrostatic potential in that middle, with spin–orbit coupling in the valence edge. It and the interface energy are means of the cell's two interfaces. The interface energy is against the bulk semiconductor and the strained contact, whose strain energy is the learned potential's, at the chemical potentials given, which are in the middle of any range that is left free, and against the pure element for any added atoms. That with no reservoir has each cell at the potentials that favour it least, of those that the two crystals allow. A relaxation has settled once its forces are under 0.12 eV/Å and the next step promises under 0.03 eV, or once they are under 0.35 eV/Å and two steps have gained under 0.03 eV.", "check_against_measurements": {"summary": "This method failed its comparison with measurements on such contacts. Against published hole barriers of 38 contacts on bare or terminated diamond, it was 0.62 eV off (root mean square), and 0.31 eV too high on average. The difference between two contacts or terminations was 0.66 eV off, which ties with the 0.67 eV of predicting none. Compounds and interface energies are unchecked. That comparison came before terminated faces were made to keep their order, and a rerun of most of those cases was no better. The calculated gap is 5.30 eV, against a measured 5.47 (as quoted by Baumann and Nemanich, Journal of Applied Physics 83, 2072, 1998). So these values are this method's, and aren't known to be a real contact's.", "properties": {}}, "notes": ["with one cell, the barrier is that of the arrangement found, and another search could give a different one", "the interface energy includes the added atoms' binding, against their own gas or crystal, so it can be negative", "every interface is clean and at 0 K; the search lets the outer 3 to 4 Å of each crystal mix, which for a reactive metal can take up most or all of the contact, as that may be only 11 Å thick", "the search is short and can miss the lowest arrangement, and the barriers have no image lowering or band bending", "the k-mesh is shifted to leave out the zone's centre, so states at a band's very edge aren't sampled; a negative barrier means that the Fermi level lies in the band, and its size is rough", "VASP supplied the band edges' small steps from the k-mesh to the true extrema, and the spin–orbit shift", "each face has one terminating atom for each of its outer atoms, and the search favoured arrangements that keep that layer on it under the contact"], "electron_barrier_eV": 3.95, "hole_barrier_eV": 1.35, "hse06_band_gap_eV": 5.3, "interface_energy_J_per_m2": -2.11, "interface_energy_with_no_reservoir_J_per_m2": -1.78, "values_are": "means over the cells", "cells_without_a_result": 0, "barrier_standard_error_eV": 0.52, "barrier_standard_error_is": "from the 0.52 eV by which such a contact's cells usually scatter", "chemical_potentials_against_the_elements_eV": {"C": 0.0, "Hf": -0.74, "Ni": -0.37, "Ga": -0.74}, "cells": [{"contact_face": "(100)", "contact_strains_percent": [2.4, -3.5], "area_angstrom2": 53.8, "formula": "C156Ga15Hf15Ni24O24", "electron_barrier_eV": 3.95, "hole_barrier_eV": 1.35, "interface_energy_J_per_m2": -2.11, "rough_electron_barriers_at_the_semiconductors_upper_and_lower_faces_from_the_field_in_its_middle_eV": [3.71, 4.18], "k_mesh": [6, 2, 1], "largest_force_eV_per_angstrom": 0.311, "relaxation_settled": true, "thickest_mixed_layer_angstrom": 0.0, "contact_atoms": 54, "contact_atoms_over_3.6_angstrom_from_the_semiconductors": 42, "structure_from_the_learned_potential": {"lattice_angstrom": [[2.518, 3.561, 0.0], [-10.071, 7.121, 0.0], [5.001, -3.465, 32.945]], "species": ["Hf", "Hf", "Ga", "Ga", "Hf", "Ga", "Ni", "Ni", "Ni", "Ni", "Ni", "Ni", "Ga", "Ga", "Ga", "Hf", "Hf", "Hf", "O", "O", "O", "O", "O", "O", "O", "O", "O", "O", "O", "O", "C", "C", "C", "C", "C", "C", "C", "C", "C", "C", "C", "C", "C", "C", "C", "C", "C", "C", "C", "C", "C", "C", "C", "C", "C", "C", "C", "C", "C", "C", "C", "C", "C", "C", "C", "C", "C", "C", "C", "C", "C", "C", "C", "C", "C", "C", "C", "C", "C", "C", "C", "C", "C", "C", "C", "C", "C", "C", "C", "C", "C", "C", "C", "C", "C", "C", "C", "C", "C", "C", "C", "C", "C", "C", "C", "C", "C", "C", "C", "C", "C", "C", "C", "C", "C", "C", "C", "C", "C", "C", "C", "C", "C", "C", "C", "C", "C", "C", "C", "C", "C", "C", "C", "C", "C", "C", "C", "C", "C", "C", "C", "C", "C", "C", "C", "C", "C", "C", "C", "C", "C", "C", "C", "C", "C", "C", "C", "C", "C", "C", "C", "C", "C", "C", "C", "C", "C", "C", "C", "C", "C", "C", "C", "C", "C", "C", "C", "C", "C", "C", "C", "C", "C", "C", "C", "C", "O", "O", "O", "O", "O", "O", "O", "O", "O", "O", "O", "O", "Hf", "Hf", "Hf", "Ga", "Ga", "Ga", "Ni", "Ni", "Ni", "Ni", "Ni", "Ni", "Hf", "Ga", "Ga", "Ga", "Hf", "Hf", "Ni", "Ni", "Ni", "Ni", "Ni", "Ni", "Ga", "Ga", "Ga", "Hf", "Hf", "Hf", "Ni", "Ni", "Ni", "Ni", "Ni", "Ni"], "cartesian_positions_angstrom": [[1.612, 3.563, -14.094], [-1.877, 5.836, -14.072], [-1.387, 2.92, -14.02], [-8.082, 7.667, -14.022], [-5.204, 8.132, -14.053], [-4.807, 5.189, -14.02], [-0.139, 4.732, -12.627], [-6.767, 9.47, -12.606], [0.341, 1.827, -12.591], [-6.51, 6.328, -12.568], [-3.613, 6.858, -12.532], [-3.105, 4.039, -12.547], [1.552, 3.552, -11.216], [-1.819, 5.796, -11.09], [-5.118, 8.223, -10.954], [-8.095, 7.732, -10.695], [-4.787, 5.097, -10.637], [-1.421, 2.923, -10.627], [-1.544, 1.096, -9.733], [-9.808, 6.942, -9.717], [-4.928, 6.819, -9.643], [-2.406, 6.869, -9.6], [-6.421, 8.411, -9.564], [-1.381, 4.674, -9.568], [-6.234, 5.102, -9.296], [-7.672, 6.555, -9.233], [-0.201, 2.74, -9.15], [-2.699, 2.87, -9.137], [-8.549, 8.792, -9.124], [-3.603, 5.126, -9.116], [1.206, 4.377, -8.316], [0.037, 0.1, -8.317], [-5.008, 7.147, -8.259], [-6.284, 7.996, -8.23], [-5.007, 3.576, -8.186], [-1.294, 4.404, -8.169], [-3.758, 7.989, -8.144], [-0.036, 3.535, -8.103], [-7.539, 7.141, -8.061], [-8.794, 8.066, -8.048], [-2.548, 3.549, -8.019], [-3.76, 4.43, -8.011], [-7.539, 9.813, -6.985], [-6.287, 8.93, -6.972], [-5.037, 6.208, -6.968], [-1.277, 1.778, -6.962], [-2.511, 6.208, -6.941], [-1.268, 5.339, -6.938], [-6.288, 5.335, -6.91], [-7.539, 6.222, -6.892], [-0.017, 2.663, -6.877], [-2.524, 2.643, -6.858], [1.263, 1.819, -6.864], [-3.778, 5.35, -6.858], [-6.291, 8.013, -5.69], [-5.037, 7.122, -5.698], [-10.064, 7.135, -5.692], [1.253, 4.436, -5.696], [-5.038, 3.564, -5.667], [-6.295, 4.45, -5.661], [-1.269, 4.444, -5.657], [-7.547, 7.122, -5.65], [-8.806, 8.023, -5.645], [-0.016, 3.555, -5.652], [-2.518, 3.548, -5.627], [-3.78, 4.45, -5.631], [-6.3, 8.906, -4.42], [-5.033, 6.232, -4.416], [-7.56, 9.791, -4.42], [-1.258, 1.772, -4.415], [-2.522, 6.232, -4.409], [-1.266, 5.343, -4.404], [-7.554, 6.229, -4.402], [-6.291, 5.343, -4.402], [1.252, 1.778, -4.398], [-0.007, 2.673, -4.399], [-2.517, 2.664, -4.392], [-3.776, 5.336, -4.395], [-7.553, 7.121, -3.147], [-6.294, 8.011, -3.147], [-2.518, 7.121, -3.147], [-3.777, 4.451, -3.147], [-5.036, 7.121, -3.147], [-3.777, 8.011, -3.147], [-2.518, 3.561, -3.147], [-1.259, 4.451, -3.147], [-7.553, 10.682, -3.147], [-8.812, 8.011, -3.147], [0.0, 3.561, -3.147], [-1.259, 0.89, -3.147], [-6.294, 8.902, -1.888], [-7.553, 6.231, -1.888], [-3.777, 5.341, -1.888], [-2.518, 6.231, -1.888], [-6.294, 5.341, -1.888], [-5.036, 6.231, -1.888], [-1.259, 5.341, -1.888], [-2.518, 2.67, -1.888], [-8.812, 8.902, -1.888], [-7.553, 9.792, -1.888], [-1.259, 1.78, -1.888], [0.0, 2.67, -1.888], [-7.553, 7.121, -0.629], [-6.294, 8.011, -0.629], [-2.518, 7.121, -0.629], [-3.777, 4.451, -0.629], [-5.036, 7.121, -0.629], [-3.777, 8.011, -0.629], [-2.518, 3.561, -0.629], [-1.259, 4.451, -0.629], [-7.553, 10.682, -0.629], [-8.812, 8.011, -0.629], [0.0, 3.561, -0.629], [1.259, 4.451, -0.629], [-6.294, 8.902, 0.629], [-7.553, 6.231, 0.629], [-3.777, 5.341, 0.629], [-2.518, 6.231, 0.629], [-6.294, 5.341, 0.629], [-5.036, 6.231, 0.629], [-1.259, 5.341, 0.629], [-2.518, 2.67, 0.629], [-8.812, 8.902, 0.629], [-7.553, 9.792, 0.629], [-1.259, 1.78, 0.629], [0.0, 2.67, 0.629], [-7.553, 7.121, 1.888], [-6.294, 8.011, 1.888], [-2.518, 7.121, 1.888], [-3.777, 4.451, 1.888], [-5.036, 7.121, 1.888], [-3.777, 8.011, 1.888], [-2.518, 3.561, 1.888], [-1.259, 4.451, 1.888], [-7.553, 10.682, 1.888], [-8.812, 8.011, 1.888], [0.0, 3.561, 1.888], [1.259, 4.451, 1.888], [-6.294, 8.902, 3.147], [-7.553, 6.231, 3.147], [-3.777, 5.341, 3.147], [-2.518, 6.231, 3.147], [-6.294, 5.341, 3.147], [-5.036, 6.231, 3.147], [-1.259, 5.341, 3.147], [-2.518, 2.67, 3.147], [-8.812, 8.902, 3.147], [-7.553, 9.792, 3.147], [-1.259, 1.78, 3.147], [0.0, 2.67, 3.147], [-5.044, 7.132, 4.385], [-3.753, 4.475, 4.381], [-3.77, 7.998, 4.386], [-8.832, 7.998, 4.386], [-7.58, 7.09, 4.397], [-2.502, 3.569, 4.409], [-6.324, 7.984, 4.411], [2.508, 3.541, 4.428], [-1.257, 0.882, 4.41], [-5.008, 3.585, 4.42], [-1.248, 4.458, 4.422], [0.001, 3.562, 4.444], [-5.034, 6.247, 5.583], [-6.283, 5.331, 5.59], [-3.738, 5.411, 5.599], [1.234, 1.75, 5.629], [-7.592, 6.145, 5.646], [-2.493, 2.673, 5.666], [-1.254, 1.773, 5.659], [-1.238, 5.384, 5.703], [-6.341, 8.834, 5.705], [-7.578, 9.728, 5.716], [-2.476, 6.293, 5.717], [-0.004, 2.642, 5.724], [-3.647, 4.562, 6.793], [-8.852, 7.939, 6.797], [-7.685, 7.02, 6.845], [-2.464, 3.628, 6.846], [-5.327, 6.922, 6.898], [1.252, 4.431, 6.894], [-5.984, 4.696, 6.923], [-6.471, 7.86, 6.955], [2.489, 3.56, 6.954], [-1.232, 4.478, 6.963], [-4.866, 3.757, 7.012], [0.007, 3.605, 7.014], [-4.414, 7.613, 7.604], [-5.655, 5.826, 7.718], [-3.534, 5.386, 7.839], [-8.677, 8.66, 7.891], [-7.805, 6.346, 8.019], [-1.239, 1.588, 8.021], [-2.617, 3.144, 8.087], [-1.364, 5.01, 8.244], [-6.433, 8.126, 8.352], [-7.519, 10.42, 8.381], [0.05, 3.296, 8.411], [-4.868, 3.61, 8.502], [0.196, 1.573, 9.399], [-3.056, 4.384, 9.458], [-6.604, 6.548, 9.581], [-0.109, 4.791, 9.654], [-6.925, 9.384, 9.855], [-3.472, 7.239, 10.078], [-5.243, 8.32, 11.275], [-8.208, 7.657, 11.319], [1.366, 3.376, 11.301], [-1.488, 2.872, 11.34], [-4.749, 5.482, 11.358], [-1.71, 6.082, 11.372], [-0.189, 4.679, 12.812], [-3.062, 4.227, 12.799], [-6.478, 6.553, 12.808], [0.194, 1.721, 12.812], [-6.95, 9.451, 12.84], [-3.476, 7.218, 12.882], [-1.495, 2.906, 14.266], [-8.204, 7.644, 14.246], [-4.726, 5.459, 14.248], [-1.819, 5.949, 14.372], [1.526, 3.601, 14.418], [-5.229, 8.323, 14.406], [-0.195, 4.738, 15.852], [-6.902, 9.486, 15.863], [-3.499, 7.172, 15.863], [0.251, 1.797, 15.862], [-6.47, 6.538, 15.865], [-3.11, 4.186, 15.859], [1.518, 3.606, 17.294], [-5.236, 8.318, 17.34], [-1.824, 5.948, 17.33], [-1.508, 2.888, 17.459], [-8.176, 7.683, 17.477], [-4.71, 5.468, 17.472]]}, "structure_relaxed_in_r2scan": {"lattice_angstrom": [[2.518, 3.561, 0.0], [-10.071, 7.121, 0.0], [5.04, -3.424, 32.873]], "species": ["Hf", "Hf", "Ga", "Ga", "Hf", "Ga", "Ni", "Ni", "Ni", "Ni", "Ni", "Ni", "Ga", "Ga", "Ga", "Hf", "Hf", "Hf", "O", "O", "O", "O", "O", "O", "O", "O", "O", "O", "O", "O", "C", "C", "C", "C", "C", "C", "C", "C", "C", "C", "C", "C", "C", "C", "C", "C", "C", "C", "C", "C", "C", "C", "C", "C", "C", "C", "C", "C", "C", "C", "C", "C", "C", "C", "C", "C", "C", "C", "C", "C", "C", "C", "C", "C", "C", "C", "C", "C", "C", "C", "C", "C", "C", "C", "C", "C", "C", "C", "C", "C", "C", "C", "C", "C", "C", "C", "C", "C", "C", "C", "C", "C", "C", "C", "C", "C", "C", "C", "C", "C", "C", "C", "C", "C", "C", "C", "C", "C", "C", "C", "C", "C", "C", "C", "C", "C", "C", "C", "C", "C", "C", "C", "C", "C", "C", "C", "C", "C", "C", "C", "C", "C", "C", "C", "C", "C", "C", "C", "C", "C", "C", "C", "C", "C", "C", "C", "C", "C", "C", "C", "C", "C", "C", "C", "C", "C", "C", "C", "C", "C", "C", "C", "C", "C", "C", "C", "C", "C", "C", "C", "C", "C", "C", "C", "C", "C", "O", "O", "O", "O", "O", "O", "O", "O", "O", "O", "O", "O", "Hf", "Hf", "Hf", "Ga", "Ga", "Ga", "Ni", "Ni", "Ni", "Ni", "Ni", "Ni", "Hf", "Ga", "Ga", "Ga", "Hf", "Hf", "Ni", "Ni", "Ni", "Ni", "Ni", "Ni", "Ga", "Ga", "Ga", "Hf", "Hf", "Hf", "Ni", "Ni", "Ni", "Ni", "Ni", "Ni"], "cartesian_positions_angstrom": [[1.568, 3.569, -14.029], [-1.907, 5.787, -14.014], [-1.413, 2.908, -14.001], [-8.16, 7.609, -13.994], [-5.294, 8.068, -14.006], [-4.877, 5.13, -13.996], [-0.143, 4.756, -12.604], [-6.878, 9.402, -12.614], [0.331, 1.831, -12.57], [-6.586, 6.262, -12.56], [-3.654, 6.817, -12.572], [-3.157, 3.995, -12.555], [1.5, 3.513, -11.148], [-1.887, 5.784, -11.089], [-5.232, 8.134, -11.09], [-8.162, 7.62, -10.692], [-4.842, 5.087, -10.619], [-1.451, 2.93, -10.621], [-1.508, 1.126, -9.72], [-9.843, 6.878, -9.694], [-4.842, 6.87, -9.698], [-2.406, 6.9, -9.597], [-6.494, 8.32, -9.646], [-1.387, 4.667, -9.589], [-6.16, 5.216, -9.207], [-7.764, 6.463, -9.185], [-0.174, 2.769, -9.181], [-2.693, 2.853, -9.118], [-8.583, 8.736, -9.147], [-3.611, 5.162, -9.116], [1.212, 4.401, -8.304], [0.014, 0.066, -8.294], [-4.995, 7.164, -8.285], [-6.302, 7.961, -8.271], [-5.011, 3.589, -8.168], [-1.295, 4.412, -8.165], [-3.751, 8.017, -8.124], [-0.032, 3.548, -8.118], [-7.554, 7.112, -8.057], [-8.814, 8.04, -8.052], [-2.543, 3.562, -8.022], [-3.765, 4.445, -8.025], [-7.551, 9.783, -7.0], [-6.288, 8.913, -6.994], [-5.033, 6.217, -6.968], [-1.274, 1.782, -6.966], [-2.514, 6.211, -6.942], [-1.263, 5.355, -6.942], [-6.287, 5.337, -6.891], [-7.543, 6.214, -6.882], [-0.022, 2.669, -6.889], [-2.52, 2.654, -6.861], [1.244, 1.81, -6.877], [-3.778, 5.354, -6.863], [-6.299, 8.013, -5.695], [-5.039, 7.132, -5.699], [-10.068, 7.124, -5.704], [1.256, 4.438, -5.692], [-5.031, 3.565, -5.668], [-6.289, 4.449, -5.652], [-1.264, 4.45, -5.662], [-7.553, 7.119, -5.648], [-8.812, 8.018, -5.651], [-0.012, 3.56, -5.658], [-2.516, 3.553, -5.628], [-3.777, 4.456, -5.631], [-6.296, 8.908, -4.419], [-5.035, 6.234, -4.415], [-7.556, 9.792, -4.423], [-1.251, 1.782, -4.412], [-2.522, 6.233, -4.408], [-1.265, 5.346, -4.404], [-7.553, 6.233, -4.4], [-6.293, 5.344, -4.401], [1.257, 1.778, -4.402], [0.003, 2.676, -4.403], [-2.516, 2.665, -4.392], [-3.778, 5.342, -4.393], [-7.553, 7.121, -3.147], [-6.294, 8.011, -3.147], [-2.518, 7.121, -3.147], [-3.777, 4.451, -3.147], [-5.036, 7.121, -3.147], [-3.777, 8.011, -3.147], [-2.518, 3.561, -3.147], [-1.259, 4.451, -3.147], [-7.553, 10.682, -3.147], [-8.812, 8.011, -3.147], [0.0, 3.561, -3.147], [-1.259, 0.89, -3.147], [-6.294, 8.902, -1.888], [-7.553, 6.231, -1.888], [-3.777, 5.341, -1.888], [-2.518, 6.231, -1.888], [-6.294, 5.341, -1.888], [-5.036, 6.231, -1.888], [-1.259, 5.341, -1.888], [-2.518, 2.67, -1.888], [-8.812, 8.902, -1.888], [-7.553, 9.792, -1.888], [-1.259, 1.78, -1.888], [0.0, 2.67, -1.888], [-7.553, 7.121, -0.629], [-6.294, 8.011, -0.629], [-2.518, 7.121, -0.629], [-3.777, 4.451, -0.629], [-5.036, 7.121, -0.629], [-3.777, 8.011, -0.629], [-2.518, 3.561, -0.629], [-1.259, 4.451, -0.629], [-7.553, 10.682, -0.629], [-8.812, 8.011, -0.629], [0.0, 3.561, -0.629], [1.259, 4.451, -0.629], [-6.294, 8.902, 0.629], [-7.553, 6.231, 0.629], [-3.777, 5.341, 0.629], [-2.518, 6.231, 0.629], [-6.294, 5.341, 0.629], [-5.036, 6.231, 0.629], [-1.259, 5.341, 0.629], [-2.518, 2.67, 0.629], [-8.812, 8.902, 0.629], [-7.553, 9.792, 0.629], [-1.259, 1.78, 0.629], [0.0, 2.67, 0.629], [-7.553, 7.121, 1.888], [-6.294, 8.011, 1.888], [-2.518, 7.121, 1.888], [-3.777, 4.451, 1.888], [-5.036, 7.121, 1.888], [-3.777, 8.011, 1.888], [-2.518, 3.561, 1.888], [-1.259, 4.451, 1.888], [-7.553, 10.682, 1.888], [-8.812, 8.011, 1.888], [0.0, 3.561, 1.888], [1.259, 4.451, 1.888], [-6.294, 8.902, 3.147], [-7.553, 6.231, 3.147], [-3.777, 5.341, 3.147], [-2.518, 6.231, 3.147], [-6.294, 5.341, 3.147], [-5.036, 6.231, 3.147], [-1.259, 5.341, 3.147], [-2.518, 2.67, 3.147], [-8.812, 8.902, 3.147], [-7.553, 9.792, 3.147], [-1.259, 1.78, 3.147], [0.0, 2.67, 3.147], [-5.042, 7.134, 4.384], [-3.754, 4.481, 4.385], [-3.773, 8.005, 4.389], [-8.827, 8.002, 4.386], [-7.576, 7.095, 4.396], [-2.505, 3.575, 4.402], [-6.318, 7.99, 4.417], [2.51, 3.551, 4.42], [-1.257, 0.889, 4.414], [-5.01, 3.589, 4.42], [-1.254, 4.468, 4.437], [-0.002, 3.57, 4.443], [-5.04, 6.249, 5.586], [-6.297, 5.335, 5.599], [-3.743, 5.419, 5.597], [1.234, 1.755, 5.628], [-7.6, 6.157, 5.644], [-2.492, 2.688, 5.667], [-1.26, 1.78, 5.66], [-1.232, 5.396, 5.724], [-6.344, 8.843, 5.714], [-7.579, 9.738, 5.712], [-2.477, 6.295, 5.723], [-0.007, 2.647, 5.728], [-3.661, 4.568, 6.793], [-8.856, 7.946, 6.799], [-7.688, 7.03, 6.848], [-2.469, 3.641, 6.845], [-5.33, 6.918, 6.903], [1.255, 4.434, 6.889], [-5.996, 4.697, 6.931], [-6.469, 7.861, 6.953], [2.488, 3.566, 6.947], [-1.234, 4.484, 6.985], [-4.877, 3.756, 7.001], [0.008, 3.612, 7.019], [-4.425, 7.616, 7.618], [-5.662, 5.828, 7.723], [-3.529, 5.406, 7.826], [-8.672, 8.686, 7.879], [-7.81, 6.353, 8.018], [-1.228, 1.621, 7.994], [-2.65, 3.159, 8.079], [-1.392, 5.012, 8.279], [-6.435, 8.126, 8.364], [-7.514, 10.45, 8.397], [0.078, 3.309, 8.418], [-4.871, 3.623, 8.518], [0.183, 1.57, 9.376], [-3.085, 4.405, 9.442], [-6.625, 6.564, 9.581], [-0.127, 4.779, 9.668], [-6.963, 9.376, 9.89], [-3.486, 7.275, 10.069], [-5.243, 8.328, 11.337], [-8.259, 7.633, 11.324], [1.324, 3.388, 11.282], [-1.526, 2.852, 11.305], [-4.732, 5.529, 11.348], [-1.72, 6.091, 11.338], [-0.236, 4.664, 12.735], [-3.077, 4.227, 12.753], [-6.498, 6.553, 12.79], [0.137, 1.704, 12.759], [-7.013, 9.439, 12.774], [-3.44, 7.245, 12.83], [-1.534, 2.881, 14.229], [-8.262, 7.605, 14.208], [-4.693, 5.514, 14.217], [-1.863, 5.892, 14.341], [1.504, 3.629, 14.371], [-5.265, 8.316, 14.292], [-0.229, 4.714, 15.824], [-6.93, 9.473, 15.813], [-3.516, 7.189, 15.818], [0.224, 1.806, 15.821], [-6.49, 6.533, 15.816], [-3.146, 4.152, 15.822], [1.511, 3.606, 17.282], [-5.252, 8.31, 17.298], [-1.881, 5.911, 17.304], [-1.55, 2.857, 17.424], [-8.193, 7.683, 17.41], [-4.694, 5.523, 17.417]]}}], "notes_on_the_results": {"notes": ["the search could add or remove atoms at the chemical potentials given, as if from a reservoir, and the interface energy includes what that gained; had the two crystals been their only source, with pure elements left over, the same cells would give −1.78 J/m², or less if those elements reacted in turn"]}, "run_times": ["structure search with the learned potential PET-MAD, 2 runs (126 to 234 atoms): 1,095 to 2,106 s each on 16 vCPUs (AMD EPYC).", "r²SCAN relaxation in our DFT code (234 atoms): 884 s on 16 vCPUs (AMD EPYC).", "r²SCAN single point in our DFT code (234 atoms): 861 s on 16 vCPUs (AMD EPYC)."]}